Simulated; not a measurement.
{"step": "CH3C(C)C(CH)CH2* → CH3C(C)C(C)CH2* + H*", "face": "Ru(10-15)", "about": "Part of a network of reactions for the thermal atomic layer deposition of Ru on itself. The slab was cut from the crystal at rev-vdW-DF2's lattice (a = 2.711, c = 4.276 Å), and is 7.2 Å thick, with its lowest 50% of atoms held. It has narrow (0001) terraces, between steps of both close-packed sorts. In rev-vdW-DF2's tests of this slab with Cl, CO and an adatom, a finer k-mesh than the energies' moved an energy of adsorption by up to 0.01 eV (0.6%), a wider cell (where the site was the same) by 0.01 eV (0.6%), and more held layers by 0.13 eV (7.0%), where the percentages are of those energies' mean size.", "method": "Plane-wave PAW DFT in our DFT code. rev-vdW-DF2 made the structures and vibrations, from starts that learned potentials proposed, and r²SCAN+rVV10, optB88-vdW and RPBE are single points on those structures. optB88-vdW is close kin to rev-vdW-DF2, so their agreement shows little, and RPBE has no dispersion, so it binds large fragments too weakly. A star marks what is adsorbed. Each fragment is alone in its cell on a clean face, where a film that grows is crowded and rough. Energies are electronic, with no zero-point energy unless they say so. The slab is Ru80, with its lowest 40 atoms held, in a cell of 1.35 nm² by 25 Å, with a dipole correction. Its k-mesh is 2×2 shifted for structures and 3×3 for energies, which are extrapolated from a Gaussian smearing of 0.2 eV. Each energy had a search for lower electronic states. rev-vdW-DF2's also tested for a magnet, and the other methods have spin only where it found one. Wavenumbers are with the slab held still, so by the reduced mass the stretch of a bond to one of its atoms is too low, by up to about half where that atom is much the lighter. Reactants and products are each at their lowest found, and apart, from runs that aren't among those timed here. Atoms count as bonded within 1.22 times the sum of their covalent radii plus 0.1 Å, and hollows of different stacking aren't told apart.", "search": "The learned potential PET-MAD began 18 scans and 40 guesses with the bonds half made, and refined the lowest, which it also tried at 24 other places. Another learned potential climbed from 32 copies of the lowest tops. DFT tried 2 of the lowest paths, and a lower one may exist. Moves between sites and conformers are taken to be faster than the step. One calculator jumped between all these structures, which is the likely cause of any warning on its trajectory's energy.", "known_errors": ["Against 15 barriers of small molecules on Ru, Rh, Ir and NiAl, derived from measurements (three are those of functionals that match molecular beams, one of them RPBE), the mean absolute error was 0.41 eV (46% of the mean size) in rev-vdW-DF2, 0.50 (55%) in r²SCAN+rVV10, 0.35 (39%) in optB88-vdW and 0.16 (18%) in RPBE. On average rev-vdW-DF2 put the 7 from the gas 0.56 eV (77%) too low, the 5 splittings on the surface 0.29 eV (31%) too low and the 3 recombinations 0.28 eV (22%) too high. In rev-vdW-DF2, 29 differences between them of over 0.2 eV (0.87 on average) were 58% off, and 86% had the right sign. So rev-vdW-DF2 missed our pass mark (0.2 eV and 25%, with differences under 50% off and 85% right in sign). RPBE met it. Trends between faces are barely tested. No measured case had a halogen, a precursor or a large ligand, or was on Mo or a silicide.", "A random 162 steps were searched again on PET-MAD alone, about three times as hard and from another seed. In rev-vdW-DF2 its top was over 0.1 eV lower (about 14% of a typical barrier) in 24, and that much higher in 11. Only 10 of the lower ones were converged saddles that lead to the products, and those were at most 0.5 eV lower.", "As a test of the program alone, VASP made r²SCAN+rVV10 single points on the same structures for 1099 steps of smaller fragments without spin. Its barriers differed from our DFT code's by a mean 0.004 eV (0.6% of their mean size), and by at most 0.03."], "outcome": "The top is a saddle that was converged on DFT's forces, with a negative curvature along its mode. DFT relaxations from its two sides gave the structures before and after it. Those could stop at 0.05 eV/Å, so either may be a shelf and no true minimum.", "top_above_the_reactants_eV": {"rev-vdW-DF2": 0.01, "r²SCAN+rVV10": 0.01, "optB88-vdW": 0.01, "RPBE": 0.01, "range": "0.00 eV, of values near zero (0.00 eV without RPBE)"}, "reaction_energy_eV": {"rev-vdW-DF2": -0.82, "r²SCAN+rVV10": -0.87, "optB88-vdW": -0.86, "RPBE": -0.84, "range": "0.05 eV, 6% of their mean size (0.05 eV without RPBE)", "signs": "agree"}, "rates": {"about": "By transition-state theory, at kT/h over the highest in free energy of the top and the two sides, with no tunnelling, diffusion or count of equivalent paths. Where two fragments meet, a constant is per site, and is to be multiplied by both coverages. The adsorbate's atoms vibrate harmonically on a rigid slab, with imaginary modes and those under 50 cm⁻¹ raised to that, which understates the entropy of what is loosely bound.", "°C": [200, 300, 400], "forward": "In every method its free energy only falls, so it's at the theory's ceiling of kT/h, about 1e13 per s.", "backward": {"rev-vdW-DF2_zero_point_change_to_the_top_eV": -0.02, "rev-vdW-DF2_prefactor_over_the_top_at_300_°C_per_s": "8.4e+12", "log10_rate_constant_per_s": {"rev-vdW-DF2": [3.9, 5.6, 6.7], "r²SCAN+rVV10": [3.4, 5.2, 6.4], "optB88-vdW": [3.5, 5.2, 6.5], "RPBE": [3.7, 5.4, 6.6], "range": [0.5, 0.4, 0.3], "range_without_RPBE": [0.5, 0.4, 0.3]}}}, "in_rev-vdW-DF2": {"apart": {"CH3C(C)C(CH)CH2*": "C to 4 Ru; C to 1 Ru (×3); C to 3 Ru; H to 1 Ru", "CH3C(C)C(C)CH2*": "C to 3 Ru; C to 1 Ru (×3); C to 4 Ru", "H*": "H to 2 Ru"}, "along_the_path": {"before": {"eV_against_the_top_on_the_structures_mesh": -0.01, "parting_C8–H9_Å": 1.27, "bonded": "C to 4 Ru; C to 1 Ru (×3); C to 3 Ru; H to 1 Ru"}, "top": {"eV_against_the_top_on_the_structures_mesh": 0.0, "parting_C8–H9_Å": 1.41, "bonded": "C to 4 Ru; C to 1 Ru (×3); C to 3 Ru; H to 1 Ru"}, "after": {"eV_against_the_top_on_the_structures_mesh": -0.78, "parting_C8–H9_Å": 3.23, "bonded": "C to 4 Ru; C to 1 Ru (×3); C to 3 Ru; H to 3 Ru"}}, "at_the_top": {"bonds_to_the_slab_Å": {"C1–Ru(s)": [2.14, 2.15, 2.17, 2.23], "C2–Ru(s)": [2.15], "C7–Ru(s)": [2.36], "C8–Ru(s)": [2.05, 2.07, 2.07], "H9–Ru(s)": [1.7], "C10–Ru(s)": [2.18]}, "own_bonds_Å": {"C1–C2": 1.47, "C2–C3": 1.51, "C2–C7": 1.47, "C7–C8": 1.48, "C7–C10": 1.46}, "bader_charge_e": -1.18, "bader_charges_e": {"C1": -0.54, "C2": -0.07, "C3": 0.04, "C7": -0.07, "C8": -0.45, "C10": -0.17}, "work_function_eV": {"clean": 4.87, "with_it": 4.49}, "d_band_centre_of_the_bonded_atoms_when_clean_eV": -1.44, "largest_move_of_a_slab_atom_Å": 0.12, "wavenumbers_cm-1": "437i 115 145 149 247 274 307 349 398 410 419 501 512 558 585 611 653 761 879 923 979 1000 1084 1183 1238 1273 1351 1395 1418 1424 1799 2918 2975 2985 3014 3060", "structure_Å": "C1 0.00 0.00 0.19; C2 0.11 0.88 1.36; C3 0.51 0.42 2.73; H4 0.95 -0.59 2.69; H5 1.23 1.10 3.21; H6 -0.39 0.37 3.38; C7 -0.25 2.29 1.09; C8 -1.25 2.49 0.01; H9 -2.41 2.41 0.81; C10 0.24 3.48 1.76; H11 -0.51 4.27 1.92; H12 0.92 3.34 2.60; Ru(s) -0.76 1.13 -1.48; Ru(s) -0.53 -1.48 -1.39; Ru(s) 1.57 1.42 -0.13; Ru(s) 1.73 -1.26 -0.14; Ru(s) -1.05 3.92 -1.45; Ru(s) -3.18 2.29 -0.70; Ru(s) 1.26 4.10 -0.06"}}, "run_times": ["a search for a fragment's poses with the learned potential PET-MAD (92 atoms): 769 s on 16 vCPUs (Intel Xeon).", "a search for a step's saddles with the learned potential PET-MAD (92 atoms): 766 s on 16 vCPUs (AMD EPYC).", "rev-vdW-DF2 search for a saddle and its ends in our DFT code, with the learned potential PET-MAD choosing the steps (92 atoms): 871 s on 16 vCPUs (AMD EPYC).", "rev-vdW-DF2 relaxation of a slab in our DFT code (80 atoms): 45 s on 16 vCPUs (AMD EPYC).", "rev-vdW-DF2 single point on a slab in our DFT code, with a search for lower electronic states, 3 runs (80 to 92 atoms): 31 to 521 s each on 16 vCPUs (AMD EPYC).", "r²SCAN+rVV10 single point on a slab in our DFT code, with a search for lower electronic states, 2 runs (80 to 92 atoms): 170 to 590 s each on 16 vCPUs (AMD EPYC, Intel Xeon).", "optB88-vdW single point on a slab in our DFT code, with a search for lower electronic states, 2 runs (80 to 92 atoms): 45 to 105 s each on 16 vCPUs (AMD EPYC).", "RPBE single point on a slab in our DFT code, with a search for lower electronic states, 2 runs (80 to 92 atoms): 39 to 62 s each on 16 vCPUs (AMD EPYC).", "searches for saddles and their ends with a learned potential, and not DFT (92 atoms): 22 s on one shared H100.", "rev-vdW-DF2 force constants of an adsorbate by finite differences in our DFT code, 2 runs (92 atoms): 1,698 to 1,799 s each on 16 vCPUs (Intel Xeon)."]}